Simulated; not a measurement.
{"formula": "Na2ScGaBr6", "space_group": "R3", "property": "relaxed structure and formation energy", "method": {"name": "r²SCAN+rVV10", "program": "dft"}, "notes": ["A learned potential took the relaxation's first steps, and DFT finished it. No distortion of lower symmetry was looked for, except any that an order of spins or orbitals brings, so the crystal may be unstable against one.", "The hull is built from a list of measured and predicted phases of these elements, in the same method. Most of those were relaxed by a learned potential and then loosely by DFT, which in a few left the potential's cell as it was.", "In our tests the cohesive energies of 22 transition metals missed by 0.4 eV per atom on average, and a compound carries its elements' errors in proportion.", "A label such as Na1 counts that element's sites, in the structure's order.", "Our list of phases has no other structure of this formula, so none was compared.", "The gap of a halide in r²SCAN+rVV10 is typically 25 to 35% too narrow, by our tests."], "structure": {"cell": {"a": 7.207, "c": 19.712}, "sites": [["Na", "3a", 0, 0, 0], ["Na", "3a", 0, 0, 0.485], ["Sc", "3a", 0, 0, 0.6773], ["Ga", "3a", 0, 0, 0.1908], ["Br", "9b", 0.0106, 0.7113, 0.5936], ["Br", "9b", 0.0121, 0.3117, 0.7506]], "relaxed_in": "r²SCAN+rVV10", "before_relaxation": {"source": "a calculated one from the Alexandria database", "space_group": "R3", "cell": {"a": 7.382, "c": 20.041}, "sites": [["Na", "3a", 0, 0, 0], ["Na", "3a", 0, 0, 0.4866], ["Sc", "3a", 0, 0, 0.6815], ["Ga", "3a", 0, 0, 0.1943], ["Br", "9b", 0.0032, 0.7127, 0.5984], ["Br", "9b", 0.0191, 0.311, 0.754]]}}, "values": {"formation_energy_eV_per_atom": -1.573, "energy_above_hull_meV_per_atom": 64, "cohesive_energy_eV_per_atom": 3.41, "band_gap_eV": 2.59, "gap_is_direct": false, "least_direct_gap_eV": 2.7, "density_g_per_cm3": 3.6, "volume_Å3_per_atom": 29.55, "magnetic_order": "none", "dimensions_of_bonding": 3, "is_polar": true, "nearest_neighbours_Å": {"Sc–Br": 2.64, "Na–Br": 2.89, "Ga–Br": 2.95}, "neighbours": {"Na1": "6 Br (3 at 2.89 and 3 at 2.95 Å) [NaBr₆ octahedron, angles 79 to 97°]", "Na2": "6 Br (3 at 2.90 and 3 at 3.01 Å) [NaBr₆ octahedron, angles 75 to 100°]", "Sc": "6 Br (3 at 2.64 and 3 at 2.69 Å) [ScBr₆ octahedron, angles 86 to 93°]", "Ga": "6 Br (3 at 2.95 and 3 at 3.23 Å) [GaBr₆ octahedron, angles 82 to 100°]", "Br1": "1 Sc at 2.69 Å, 2 Na at 2.89 and 3.01 Å and 1 Ga at 2.95 Å", "Br2": "1 Sc at 2.64 Å, 2 Na at 2.90 and 2.95 Å and 1 Ga at 3.23 Å"}, "shortest_distances_of_other_pairs_Å": {"Na–Ga": 3.76, "Na–Sc": 3.79}, "lowest_mixture_of_other_formulas": [{"formula": "ScBr3", "space_group": "R-3", "share_of_atoms": 0.4, "formation_energy_eV_per_atom": -1.954, "structure_is_by_analogy": true}, {"formula": "NaBr", "space_group": "Fm-3m", "share_of_atoms": 0.3, "formation_energy_eV_per_atom": -1.8, "structure_is_from": "the Materials Project"}, {"formula": "NaGaBr3", "space_group": "P2_1/m", "share_of_atoms": 0.25, "formation_energy_eV_per_atom": -1.26, "structure_is_by_analogy": true}, {"formula": "Ga", "share_of_atoms": 0.05}], "energy_above_that_mixture_meV_per_atom": 64}, "notes_on_the_results": {"notes": ["Through its 6 Br, Na1 shares a face with 1 Ga, edges with 3 Sc, and corners with 6 Na (Na–Br–Na 122 to 137°) and 3 Ga. Through its 6 Br, Na2 shares a face with 1 Sc, edges with 3 Ga, and corners with 6 Na (Na–Br–Na 122 to 137°) and 3 Sc. Through its 6 Br, Sc shares a face with 1 Na, edges with 3 Na, and corners with 3 Na and 6 Ga. Through its 6 Br, Ga shares a face with 1 Na, edges with 3 Na, and corners with 3 Na and 6 Sc.", "The formation energy is relative to bcc Na, hcp Sc (ferromagnetic in r²SCAN+rVV10, unlike the real metal; the moments lower that metal by about 40 meV per Sc atom), α-Ga and solid Br₂.", "No moments survive from a start with parallel spins.", "The band gap is indirect, from the zone-boundary point k = (0, 0, 1.5) to the zone-boundary point k = (0.5, 0, 0.5). The least direct gap lies at a point near k = (0.4, 0, 0.4). Here k is in the reciprocal axes of the conventional cell."], "on_the_method": {"known_error": "On compounds with a large volume per atom in our tests, it missed measured formation enthalpies by 0.06 eV per atom and volumes by 1.7% on average. Its competing phases and elements may have used any of our builds. Put on one zero, their energies agreed within 0.13 meV per atom in nine of ten, but about one magnetic run in fifty ended in another state."}}, "run_times": {"relaxation_and_ground_state": ["The learned potential PET-MAD, first guess at the structure, which DFT may not use (10 atoms): 14 s on 4 vCPUs (AMD EPYC).", "r²SCAN+rVV10 single point (10 atoms, 50 k-points, spin-polarised): 26 s on 4 vCPUs (Intel Xeon).", "r²SCAN+rVV10 relaxation, 2 runs (10 atoms): 13 s (50 k-points, 8 steps) and 13 s (5×5×5 k-mesh, 2 steps) on 16 vCPUs (Intel Xeon).", "r²SCAN+rVV10 single point with band energies (10 atoms, 50 k-points, bands at 42 k-points): 12 s on 16 vCPUs (Intel Xeon).", "r²SCAN+rVV10 single point with band energies (10 atoms, 50 k-points, bands at 12 k-points): 23 s on 4 vCPUs (Intel Xeon).", "Together these used 14 vCPU-minutes."]}}